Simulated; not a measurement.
{"formula": "TaGeSi", "space_group": "P4/nmm", "property": "optical response and colour of a metal", "method": {"name": "r²SCAN", "program": "dft", "known_error": "In our tests on 21 metals, its reflectance near 633 nm missed the measured one by 4 percentage points in the median, but by 19 to 28 in copper, TiN and AuAl₂, and in an earlier test by 38 in VN."}, "notes": ["The spectrum is that of independent particles, without local fields or spin–orbit coupling. The free electrons' damping isn't calculated, but taken as 0.1 eV. The transitions between bands are smeared by 0.1 eV, and their lifetimes, which would smooth peaks and dips, are left out.", "A reflectance is a flat surface's at normal incidence, and the colour is that of its mirror reflection in daylight. They and ε are means over polarisations. The film is free-standing and has that mean ε, and the sunlight is AM1.5G. The sphere is far smaller than the wavelength, and a value for a range is a mean over photon energy. The dip is the lowest clear local minimum from 390 to 750 nm, and its place is only rough.", "The lowest plasmon is taken as the first energy at which ε₁ rises through zero with an ε₂ under 2, or under 5 if that zero is sharp. The strongest peak of energy loss can lie far higher. Over 8 eV ε₁ often grazes zero, so the plasmon can be many eV wide, and another zero could have counted. Its energy hasn't been tested against measurement."], "caution": "The crystal's structure or ground state is in some doubt; see the notes after the results.", "values": {"unscreened_plasma_energy_of_free_electrons_eV": 4.21, "least_unscreened_plasma_energy_over_polarisations_eV": 3.01, "polarisation_of_plasmon_and_onset": "across c", "lowest_plasmon_eV": 19.56, "interband_onset_eV": null, "reflectance_percent": {"450 nm": 48, "550 nm": 44, "633 nm": 41, "650 nm": 40}, "permittivity_at_633_nm": {"ε1": 14, "ε2": 11}, "dip_in_reflectance": {"wavelength_nm": 720, "reflectance_percent": 36}, "interband_ε2": {"0.5 eV": 35, "0.75 eV": 18, "1 eV": 19, "1.25 eV": 16, "1.5 eV": 13, "2 eV": 11, "3 eV": 19, "5 eV": 17}, "colour_CIELAB": {"L*": 72, "a*": -1, "b*": -4, "C*": 5}, "sunlight_absorbed_by_an_opaque_piece_percent": 52, "daylight_through_a_10_nm_film_percent": 27, "width_of_hyperbolic_range_eV": 0.0, "absorption_of_a_small_sphere_in_water_um2_per_um3": {"400 to 700 nm": 7.2, "700 to 1350 nm": 7.1}, "mean_interband_ε2_from_800_to_2500_nm": 19}, "structure": {"origin_choice": 2, "cell": {"a": 3.452, "c": 8.089}, "sites": [["Ta", "2c", 0.25, 0.25, 0.2482], ["Ge", "2c", 0.25, 0.25, 0.5939], ["Si", "2a", 0.75, 0.25, 0]], "relaxed_in": "r²SCAN", "starting_structure": "a calculated one from the Alexandria database"}, "ground_state": {"method": "r²SCAN", "program": "dft", "energy_above_hull_meV_per_atom": 94, "magnetic_order": "none"}, "notes_on_the_results": {"notes": ["The free electrons' plasma energy is 4.21 eV (4.7 across c and 3.0 along c). The plasmon is given for light polarised across c, where the crystal conducts best. That polarisation's ε₁ first rises through zero at 1.10 eV, but with an ε₂ of 12 that is too damped to count as a plasmon. The lowest zero that is sharp, or has little loss, is the plasmon at 19.56 eV.", "Up to 8 eV, the mean ε₂ of the transitions between bands has a local peak of 21 at 3.2 eV. For light polarised across c, the ε₂ of the transitions between bands is already over 1 at 0.3 eV, the lowest energy that is looked at, so no onset is given. A clear window, in which it stays under 1 just above the plasmon, is looked for only where the plasmon lies under 5 eV.", "At 633 nm, depending on the polarisation, it reflects 39% across c and 45% along c, a contrast of 6 points.", "Between 0.5 and 5 eV, a small sphere of it in water absorbs with its most prominent peak at 1.60 eV, where its cross-section for each volume is 8.2 μm² per μm³ and ε is 5.5 + 12i for the polarisation that absorbs most. By 5 eV that cross-section has risen further, to 29. The sphere's plasmon needs ε₁ near −3.5 and a small ε₂.", "From 0.39 eV to 1.09 eV, ε₁ is negative for one polarisation and positive for another, and that is the widest of several such stretches. But to count as hyperbolic it has to be larger in size than ε₂ in both, and no such range is 0.05 eV wide. Within that stretch it comes nearest at 0.92 eV, where ε is −7.9 + 13i across c and 18 + 30i along c.", "The remaining notes are on the crystal's structure and ground state.", "Another structure of this formula, one from the Materials Project in space group P3_212, lies 10 meV per atom below the crystal."]}, "run_times": {"this_property": ["r²SCAN single point with independent-particle optics (6 atoms, 600 k-points, 300-point k-mesh for the optics, 72 bands, k·p interpolation between the k-points): 34 s on 4 vCPUs (AMD EPYC)."]}}